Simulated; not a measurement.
{"formula": "NiP2", "space_group": "C2/c", "property": "the gap in a hybrid made for molecules, with unscreened exchange at long range", "method": {"name": "a long-range corrected hybrid, starting from the crystal as relaxed in r²SCAN", "program": "dft", "settings": {"hybrid": "LC-wPBE"}, "run_in": "LC-ωPBE", "as_run": ["The DFT code calculated the crystal as relaxed in r²SCAN, with no atom moved, in LC-ωPBE, which has no exact exchange at short range and 100% at long range, on PBE."], "in_general": "CAM-B3LYP (Yanai et al., 2004) and LC-ωPBE (Vydrov and Scuseria, 2006) lack a crystal's screening. Spin–orbit coupling and zero-point motion are left out. Allowing for those, in our tests CAM-B3LYP's gaps were 1 to 3 eV too wide in semiconductors and main-group oxides, and LC-ωPBE's 4 to 5, reaching 5 and 7 with partly filled d shells. CAM-B3LYP was within about 1 eV in alkali halides and alkaline-earth fluorides. The DFT code gives the levels and the moments. Our own scripts find the band edges, taking levels between the k-mesh's points from a like hybrid of shorter range."}, "notes": ["The DFT code calculated the crystal as relaxed in r²SCAN, with no atom moved, in LC-ωPBE, which has no exact exchange at short range and 100% at long range, on PBE."], "structure": {"cell": {"a": 6.472, "b": 5.574, "c": 5.596, "beta": 119.16}, "sites": [["Ni", "4c", 0.25, 0.25, 0], ["P", "8f", 0.1953, 0.115, 0.3332]], "relaxed_in": "r²SCAN", "starting_structure": "a measured one from the Crystallography Open Database"}, "values": {"band_gap_by_LC-ωPBE_in_eV": 5.19}, "notes_on_the_results": {"notes": ["Band gap (LC-ωPBE): 5.19 eV, indirect, from the zone-boundary point k = (0.5, 0.5, −0.5) to a point near k = (0.5, 0, −0.62). The least direct gap is 5.80 eV, at a point near k = (0.46, 0, −0.43). r²SCAN's own gap is 0.49 eV, from a point near k = (0.45, 0.22, −0.44) to a point near k = (0.5, 0, −0.62), and its least direct gap is 0.54 eV. Here k is in the reciprocal axes of the conventional cell."]}, "run_times": {"this_calculation": ["LC-ωPBE single point (6 atoms, 175 k-points): 32 s on 16 vCPUs (AMD EPYC).", "The DFT code, double-range-separated hybrid single point with band energies (6 atoms, 175 k-points, bands at 10 k-points): 53 s on 16 vCPUs (AMD EPYC).", "Together these used 23 vCPU-minutes."]}}